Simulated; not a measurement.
{"formula": "Sr2Ag3In6", "space_group": "P-62m", "property": "Bader charges", "method": {"name": "r²SCAN, with Bader's analysis of the density", "program": "our DFT code", "known_error": "In our tests on over 100 crystals, our DFT code's and VASP's mean charges of an element differed by 0.01 e in the median, and by about 0.3 e at most, in perchlorates, where our DFT code's match a calculation with all the electrons."}, "notes": ["Sites are numbered by element in the order of the structure's list, and are given only where an element's atoms differ by 0.05 e or more.", "A Bader charge is not an oxidation state: in a salt it's usually smaller, and in an alloy it also counts how the atoms share the space.", "Our own script averages the atoms' charges, and gives any maximum of the density on a bond between two like atoms of a non-metal or metalloid to those atoms.", "Electrons between the atoms, as in an electride, count as an atom's unless the density has a maximum there."], "values": {"mean_charges_e": {"Sr": 1.42, "Ag": -0.76, "In": -0.09}, "charges_of_unlike_sites_e": {"In1": -0.14, "In2": -0.05}, "mean_basin_volumes_Å3": {"Sr": 21.3, "Ag": 27.5, "In": 27.5}}, "structure": {"cell": {"a": 8.548, "c": 4.584}, "sites": [["Sr", "2c", "1/3", "2/3", 0], ["Ag", "3g", 0.3751, 0, 0.5], ["In", "3f", 0.1996, 0, 0], ["In", "3g", 0.6966, 0, 0.5]], "relaxed_in": "r²SCAN", "starting_structure": "a calculated one from the Alexandria database"}, "ground_state": {"method": "r²SCAN", "program": "our DFT code", "energy_above_hull_meV_per_atom": 34, "magnetic_order": "none"}, "run_times": {"this_property": ["Our DFT code, r²SCAN single point with Bader charges (11 atoms, 396 k-points): 46 s on 4 vCPUs (AMD EPYC)."]}}